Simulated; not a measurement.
{"formula": "LaVSi", "space_group": "P4/nmm", "property": "optical response and colour of a metal", "method": {"name": "r²SCAN", "program": "dft", "known_error": "In our tests on 21 metals, its reflectance near 633 nm missed the measured one by 4 percentage points in the median, but by 19 to 28 in copper, TiN and AuAl₂, and in an earlier test by 38 in VN."}, "notes": ["The spectrum is that of independent particles, without local fields or spin–orbit coupling. The free electrons' damping isn't calculated, but taken as 0.1 eV. The transitions between bands are smeared by 0.1 eV, and their lifetimes, which would smooth peaks and dips, are left out.", "A reflectance is a flat surface's at normal incidence, and the colour is that of its mirror reflection in daylight. They and ε are means over polarisations. The film is free-standing and has that mean ε, and the sunlight is AM1.5G. The sphere is far smaller than the wavelength, and a value for a range is a mean over photon energy. The dip is the lowest clear local minimum from 390 to 750 nm, and its place is only rough.", "The lowest plasmon is taken as the first energy at which ε₁ rises through zero with an ε₂ under 2, or under 5 if that zero is sharp. The strongest peak of energy loss can lie far higher. Over 8 eV ε₁ often grazes zero, so the plasmon can be many eV wide, and another zero could have counted. Its energy hasn't been tested against measurement."], "caution": "Some of these results are doubtful; see the notes after them.", "values": {"unscreened_plasma_energy_of_free_electrons_eV": 2.41, "polarisation_of_plasmon_and_onset": "across c", "lowest_plasmon_eV": 14.57, "interband_onset_eV": null, "reflectance_percent": {"450 nm": 47, "550 nm": 45, "633 nm": 50, "650 nm": 51}, "permittivity_at_633_nm": {"ε1": 1.8, "ε2": 20}, "dip_in_reflectance": {"wavelength_nm": 500, "reflectance_percent": 44}, "interband_ε2": {"0.5 eV": 38, "0.75 eV": 36, "1 eV": 29, "1.25 eV": 20, "1.5 eV": 19, "2 eV": 19, "3 eV": 17, "5 eV": 7.4}, "colour_CIELAB": {"L*": 74, "a*": 4, "b*": 0, "C*": 4}, "sunlight_absorbed_by_an_opaque_piece_percent": 49, "daylight_through_a_10_nm_film_percent": 29, "width_of_hyperbolic_range_eV": null, "absorption_of_a_small_sphere_in_water_um2_per_um3": {"400 to 700 nm": 14, "700 to 1350 nm": 5.9}, "mean_interband_ε2_from_800_to_2500_nm": 28}, "structure": {"origin_choice": 2, "cell": {"a": 3.926, "c": 8.496}, "sites": [["La", "2c", 0.25, 0.25, 0.3381], ["V", "2a", 0.75, 0.25, 0], ["Si", "2c", 0.25, 0.25, 0.8134]], "relaxed_in": "r²SCAN", "starting_structure": "a guess, made by putting other elements into a known structure and scaling its cell"}, "ground_state": {"method": "r²SCAN", "program": "dft", "energy_above_hull_meV_per_atom": 124, "magnetic_order": "antiferromagnetic", "kind_of_order_is_decided_in_this_method": false}, "notes_on_the_results": {"notes": ["The free electrons' plasma energy is 2.41 eV (2.7 across c and 1.7 along c). The plasmon is given for light polarised across c, where the crystal conducts best. That polarisation's ε₁ first rises through zero at 0.61 eV, but with an ε₂ of 34 that is too damped to count as a plasmon. The lowest zero that is sharp, or has little loss, is the plasmon at 14.57 eV.", "Up to 8 eV, the mean ε₂ of the transitions between bands has a local peak of 17 at 3.0 eV. For light polarised across c, the ε₂ of the transitions between bands is already over 1 at 0.3 eV, the lowest energy that is looked at, so no onset is given. A clear window, in which it stays under 1 just above the plasmon, is looked for only where the plasmon lies under 5 eV.", "At 633 nm, by axis, ε is 1.3 + 25i across c and 3.0 + 11i along c. Depending on the polarisation, it reflects 56% across c and 39% along c, a contrast of 17 points.", "The absorption of a small sphere of it in water has no strong, clear peak between 0.5 and 5 eV, but rises to 69 μm² per μm³ by 5 eV. The sphere's plasmon needs ε₁ near −3.5 and a small ε₂.", "From 0.77 eV to 1.63 eV, ε₁ is negative for one polarisation and positive for another, and that is the widest of several such stretches. But to count as hyperbolic it has to be larger in size than ε₂ in both, and no such range is 0.05 eV wide. Within that stretch it comes nearest at 1.12 eV, where ε is 3.3 + 23i across c and −2.1 + 27i along c.", "These are the figures of the magnetic order that is given, and can change much with that order. The plasma energy and colour can be far off if the moments are false. Its magnetic order, with its orbitals, has less symmetry than the structure, and so adds to any difference between polarisations. Domains, or warmth, would average that part out. r²SCAN misplaces the f levels of La, so the transitions from or to them are unreliable.", "The order of its spins splits polarisations that the structure makes alike, so its contrast between polarisations and any hyperbolic range may owe something to that order, and aren't given as values.", "The remaining notes are on the crystal's structure and ground state.", "The magnetic order is undecided, since the lowest states are too close to rank with confidence. DFT often gives a metal weak moments that the real one lacks, so this one's may not be real.", "In its magnetic order, a distortion strains the crystal by up to 0.2%, which is averaged out in the structure that is given."]}, "run_times": {"this_property": ["r²SCAN single point with independent-particle optics (12 atoms, 384 k-points, 143 empty bands, k·p interpolation between the k-points, spin-polarised): 74 min on 32 vCPUs (AMD EPYC)."]}}